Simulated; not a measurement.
{"formula": "Fe(VO)2(PO4)2", "space_group": "P2_1/c", "property": "refractive index and optical absorption", "method": {"name": "r²SCAN+U by independent particles, moved to HSE06's gap, without excitons, local fields, phonons or spin–orbit coupling", "program": "dft", "known_error": "We have no test on magnets, and in our tests on 54 other crystals with direct gaps over 1.2 eV, it missed the refractive index measured below the gap by 3% on average."}, "notes": ["In a magnet one shift for all transitions is crude, and those within an ion's own shell, which colour many such crystals, are missing.", "HSE06 can hold up moments and open a false gap in a compound that is really a metal, as many with one d electron or a mixed valence are.", "The onsets share the error of HSE06's gap. In our tests on 44 magnetic insulators of 3d metals, HSE06 missed the measured gap, mostly an edge of absorption, by 0.7 eV on average, and was usually too wide.", "The remaining notes are on the crystal's structure and ground state.", "In our tests on oxides, the gap in r²SCAN with a U missed measured ones by 0.5 eV on average, and was about as often too wide as too narrow.", "r²SCAN+U can choose the wrong magnetic order, or give one to a crystal that really has none."], "values": {"refractive_index_at_long_wavelengths": 1.98, "electronic_permittivity": 3.92, "refractive_index_at_589_nm": 2.07, "refractive_index_at_589_nm_by_polarisation": {"along b": 1.95, "at 17° from a": 1.95, "at 17° from c": 2.29}, "birefringence_at_long_wavelengths": 0.266, "birefringence_at_589_nm": 0.334, "abbe_number": null, "onset_of_direct_absorption_at_1_per_μm_eV": 2.52, "onset_above_band_gap_eV": 0.19, "onset_of_direct_absorption_at_10_per_μm_eV": 3.59, "direct_absorption_at_589_nm_per_μm": 0, "efficiency_of_an_ideal_solar_cell_0.5_μm_thick_by_direct_absorption_percent": 10.0}, "structure": {"cell": {"a": 6.351, "b": 7.335, "c": 7.41, "beta": 90.12}, "sites": [["Fe", "2a", 0, 0, 0], ["V", "4e", 0.2594, 0.2202, 0.3299], ["P", "4e", 0.2517, 0.6204, 0.1245], ["O", "4e", 0.0584, 0.7503, 0.6217], ["O", "4e", 0.2365, 0.1635, 0.1146], ["O", "4e", 0.2282, 0.0067, 0.7901], ["O", "4e", 0.258, 0.5088, 0.9516], ["O", "4e", 0.4437, 0.7438, 0.142]], "relaxed_in": "r²SCAN+U (U = 2.5 eV on Fe and 1 eV on V)", "starting_structure": "a guess, made by putting other elements into another crystal's structure, and relaxing or resizing it with learned potentials"}, "ground_state": {"method": "r²SCAN+U", "program": "dft", "energy_above_hull_meV_per_atom": 0, "magnetic_order": "antiferromagnetic"}, "notes_on_the_results": {"notes": ["Every transition is moved up by 0.73 eV, which makes the least direct gap 2.34 eV, as in HSE06. That is also its band gap, to within 0.02 eV.", "The transition across r²SCAN+U's least direct gap is forbidden or nearly so: its Kane energy 2|p|²/m is under 0.01 eV. The first transition at that point whose mean Kane energy is 1 eV or more lies 3.03 eV higher.", "Some polarisation reaches 1 per μm at 2.41 eV, and at 2.58 eV all of them do, a spread of 0.17 eV. The first polarisation lies at 33° from a and the last at 16° from a, 49° apart. In between, the strongest absorption falls back to 0.76 per μm, at 2.49 eV.", "Up to 9 eV, the mean ε₂, smoothed by 0.1 eV, has peaks of 2.1 at 3.7 eV and 3.3 at 6.2 eV.", "The mean index rises by 0.1104 from 656 to 486 nm, for an Abbe number of 9.7, which doesn't count, since the crystal absorbs at or near those wavelengths.", "Sunlight (AM1.5G) offers 8.4 mA/cm² above the band gap of 2.33 eV, of which a film 500 nm thick on a mirror, with no reflection at its front, absorbs 5.4. With only the radiative loss of a perfect absorber with that gap, a film's efficiency would be 10.0%."]}, "run_times": {"this_property": ["HSE06 single point with band energies (60 atoms, 12 k-points, bands at 8 k-points, spin-polarised): 2.5 min on 32 vCPUs (AMD EPYC).", "r²SCAN+U single point with independent-particle optics (60 atoms, 64 k-points, 442 bands, k·p interpolation between the k-points, spin-polarised): 4.8 min on 16 vCPUs (AMD EPYC).", "r²SCAN+U single point with independent-particle optics (60 atoms, 64 k-points, 1 k-point for the optics, 141 empty bands, spin-polarised): 3.9 min on 16 vCPUs (AMD EPYC).", "Together these used 3.7 vCPU-hours."]}}